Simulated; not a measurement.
{"formula": "Mn2CrV3(PO4)6", "space_group": "P1", "property": "magnetic ground state among collinear orders", "method": {"name": "r²SCAN+U (U = 1.7 eV on Mn, 1 eV on Cr and 1 eV on V)", "program": "dft", "known_error": "On oxides and halides with a U in our tests, it told rightly whether a magnet has a net moment or is an antiferromagnet in 158 of 184, missed measured ordered moments by 0.3 μB on average, and gave an order to 10 of 11 that really have none. Its competing phases and elements may have used one too. Put on one zero, their energies agreed within 0.13 meV per atom in nine of ten, but about one magnetic run in fifty ended in another state."}, "notes": ["The moments are spins alone, and a site's is that within a sphere whose radius is about 0.4 of its atom's shortest bond.", "A label such as Mn2 counts that element's sites, in the structure's order.", "In our tests on oxides, the gap in r²SCAN with a U missed measured ones by 0.5 eV on average, and was about as often too wide as too narrow.", "With a U, an order of the d orbitals can distort a crystal far more than it really does."], "caution": "Some of these results are doubtful; see the notes after them.", "structure": {"cell": {"a": 8.487, "b": 8.498, "c": 8.516, "alpha": 60.11, "beta": 60.24, "gamma": 60.23}, "sites": [["Mn", "1a", 0, 0, 0], ["Mn", "1a", 0.4989, 0.4992, 0.5004], ["Cr", "1a", 0.641, 0.6407, 0.6413], ["V", "1a", 0.1453, 0.1445, 0.1445], ["V", "1a", 0.3571, 0.3596, 0.3595], ["V", "1a", 0.8558, 0.8549, 0.8554], ["P", "1a", 0.0379, 0.4592, 0.753], ["P", "1a", 0.2506, 0.9588, 0.5419], ["P", "1a", 0.4589, 0.7514, 0.0373], ["P", "1a", 0.5422, 0.2494, 0.9585], ["P", "1a", 0.7517, 0.0374, 0.4592], ["P", "1a", 0.9583, 0.5414, 0.251], ["O", "1a", 0.0019, 0.3798, 0.1865], ["O", "1a", 0.0621, 0.2627, 0.9184], ["O", "1a", 0.0847, 0.935, 0.737], ["O", "1a", 0.117, 0.5091, 0.308], ["O", "1a", 0.1863, 0.002, 0.38], ["O", "1a", 0.2318, 0.4509, 0.5906], ["O", "1a", 0.2623, 0.916, 0.0635], ["O", "1a", 0.304, 0.1188, 0.5118], ["O", "1a", 0.3799, 0.185, 0.0003], ["O", "1a", 0.4145, 0.765, 0.552], ["O", "1a", 0.4493, 0.5867, 0.2315], ["O", "1a", 0.4895, 0.699, 0.8774], ["O", "1a", 0.5104, 0.3007, 0.119], ["O", "1a", 0.5519, 0.4138, 0.7648], ["O", "1a", 0.5875, 0.2313, 0.4501], ["O", "1a", 0.6187, 0.8175, 0.9965], ["O", "1a", 0.6991, 0.8774, 0.4889], ["O", "1a", 0.7381, 0.0837, 0.9332], ["O", "1a", 0.7645, 0.5513, 0.4147], ["O", "1a", 0.8179, 0.9943, 0.6195], ["O", "1a", 0.8778, 0.4902, 0.6997], ["O", "1a", 0.9172, 0.0631, 0.2635], ["O", "1a", 0.9366, 0.7368, 0.085], ["O", "1a", 0.9945, 0.619, 0.8204]], "relaxed_in": "r²SCAN+U (U = 1.7 eV on Mn, 1 eV on Cr and 1 eV on V)", "starting_structure": "a calculated one from the Materials Project"}, "values": {"magnetic_order": "antiferromagnetic", "kind_of_order_is_decided_in_this_method": true, "net_moment_μB_per_formula_unit": 0.0, "site_moments_μB": {"Mn2": [4.31, -4.31], "Mn1": [4.36, -4.36], "Cr": [2.39, -2.39], "V3": [0.81, -0.81], "V1": [0.8, -0.8], "V2": [1.49, -1.49]}, "list_of_orders": [{"order": "spins opposed in all of the Cr–Mn2 pairs at 2.96 Å, none of the V1–V2 pairs at 4.44 Å, half of the Mn1–V2 pairs at 4.94 Å and all at 4.96 Å", "energy_meV_per_magnetic_atom": -4.7}, {"order": "spins opposed in all of the Cr–Mn2 pairs at 2.96 Å, none of the V1–V2 pairs at 4.44 Å, none of the Mn1–V2 pairs at 4.94 Å and none at 4.96 Å", "energy_meV_per_magnetic_atom": -4.6}, {"order": "Cr and V opposed to Mn (spins opposed in all of the Cr–Mn2 pairs at 2.96 Å, none of the V1–V2 pairs at 4.44 Å, all of the Mn1–V2 pairs at 4.94 Å and all at 4.96 Å)", "energy_meV_per_magnetic_atom": -4.6}, {"order": "the ground state's order (spins opposed in all of the Cr–Mn2 pairs at 2.96 Å, all of the V1–V2 pairs at 4.44 Å, half of the Mn1–V2 pairs at 4.94 Å and all at 4.96 Å)", "energy_meV_per_magnetic_atom": -3.8}, {"order": "Cr opposed to Mn and V (spins opposed in all of the Cr–Mn2 pairs at 2.96 Å, none of the V1–V2 pairs at 4.44 Å, none of the Mn1–V2 pairs at 4.94 Å and none at 4.96 Å)", "energy_meV_per_magnetic_atom": -2.9}, {"order": "Mn and Cr opposed to V (spins opposed in none of the Cr–Mn2 pairs at 2.96 Å, none of the V1–V2 pairs at 4.44 Å, all of the Mn1–V2 pairs at 4.94 Å and all at 4.96 Å)", "energy_meV_per_magnetic_atom": -1.9}, {"order": "parallel spins", "energy_meV_per_magnetic_atom": 0}]}, "ground_state": {"method": "r²SCAN+U", "program": "dft", "energy_above_hull_meV_per_atom": 1}, "notes_on_the_results": {"notes": ["By their coarse meshes of k-points, the list's energies can be several meV off.", "The crystal's structure is within 0.1 Å of space group R3.", "The crystal's relaxation began in space group R3 with 36 atoms in the primitive cell, and didn't keep that symmetry.", "Spins are opposed in all of the Mn2–V2 pairs at 2.93 Å and in all of the Cr–Mn2 pairs at 2.94 Å. The spins form alternating (110) layers, 1.7 to 2.6 Å apart.", "This is the lowest state found from 64 collinear starts. The list's distances and energies, per Mn or Cr or V atom, are from rougher runs with fewer k-points, on the structure relaxed from parallel spins. With the two compared states relaxed and with the full k-points, this state lies 5.4 meV per Mn or Cr or V atom below parallel spins. The order that is lowest in the list has no final run to set against this one, so the pattern of the opposed spins is in doubt. The list leaves out further states, from −4.5 up.", "The electrons with a U may settle in several states, and this is the lowest that a search found in this cell. The orbitals with a U have less symmetry than the starting structure, and the atoms were free to follow. A run that starts from free atoms' orbitals, with high parallel spins, ends instead in a metal. That lies 3 meV per atom above the lowest state that a search of the orbitals finds, with both on a starting guess that a learned potential had relaxed and DFT hadn't."]}}